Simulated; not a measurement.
{"formula": "Ta2VRu", "space_group": "P4/mmm", "property": "electric field gradients and quadrupole couplings", "method": {"name": "r²SCAN", "program": "dft", "known_error": "In our tests on 74 crystals, 83 quadrupole couplings of various elements lay typically 10% from the measured ones, and within 25% four times in five, though small ones can be far off."}, "notes": ["The gradients are for atoms at rest. Vzz is the tensor's principal value of largest size. A coupling is the size of eQVzz/h, for the isotope's tabulated quadrupole moment Q (Stone, IAEA, INDC(NDS)-0833, 2021).", "Spin–orbit coupling is left out, which can move the gradients at and beside Ta. In our tests it moved some heavy elements' by next to nothing, and Bi's in Bi₂Se₃ by over half."], "caution": "Some of these results are doubtful; see the notes after them.", "values": {"sites": {"Ta": {"Vzz_1e21_V_per_m2": -0.51, "asymmetry": 0.0, "isotope": "181Ta", "quadrupole_coupling_size_MHz": 39.0, "highest_NQR_line_MHz": 8.36}, "V": {"Vzz_1e21_V_per_m2": 3.96, "asymmetry": 0.0, "Vzz_axis": "along c", "isotope": "51V", "quadrupole_coupling_size_MHz": 4.98, "highest_NQR_line_MHz": 1.07}, "Ru": {"Vzz_1e21_V_per_m2": -4.78, "asymmetry": 0.0, "isotope": "101Ru", "quadrupole_coupling_size_MHz": 53.2, "highest_NQR_line_MHz": 15.9}}}, "structure": {"cell": {"a": 3.13, "c": 6.359}, "sites": [["Ta", "2g", 0, 0, 0.2461], ["V", "1c", 0.5, 0.5, 0], ["Ru", "1d", 0.5, 0.5, 0.5]], "relaxed_in": "r²SCAN", "starting_structure": "a calculated one from the Open Quantum Materials Database"}, "ground_state": {"method": "r²SCAN", "program": "dft", "energy_above_hull_meV_per_atom": 0, "magnetic_order": "none"}, "notes_on_the_results": {"notes": ["By Löwdin's projections, V's d orbitals hold 4.01 electrons, and dxy + dx²−y² − (dxz + dyz)/2 − dz² is +0.01, with z along the axis of Vzz. These counts move charge from anions to cations, so they compare only between sites with like neighbours, and to about 0.03 electron. A positive imbalance makes Vzz more positive, but uneven p orbitals, which aren't counted, often outweigh it.", "At Ta and Ru, a coarser mesh of k-points may change the gradient by up to a quarter, or by 0.04 × 10²¹ V/m² where it is small.", "The remaining notes are on the crystal's structure and ground state.", "An estimate puts this formula's other structure higher. It rests on a stored DFT result in the DFT code's r²SCAN+rVV10, shifted by a fit to the scale of the DFT code's r²SCAN. Only the shift depends on a structure that a learned potential relaxed."]}, "run_times": {"this_property": ["r²SCAN single point with electric field gradients (4 atoms, 15,552 k-points): 17 s on 16 vCPUs (AMD EPYC).", "r²SCAN single point with electric field gradients (4 atoms, 6,084 k-points): 22 s on 4 vCPUs (AMD EPYC).", "r²SCAN single point (4 atoms, 3,388 k-points): 18 s on 4 vCPUs (AMD EPYC).", "Together these used 7.2 vCPU-minutes."]}}